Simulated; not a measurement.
{"formula": "SrFeGe3", "space_group": "I4mm", "property": "electric field gradients and quadrupole couplings", "method": {"name": "r²SCAN", "program": "dft", "known_error": "In our tests on 74 crystals, none a known magnet or with a U, 83 quadrupole couplings lay typically 10% from the measured ones, but small ones can be far off, and in four salts with nearly degenerate d orbitals Fe's Mössbauer splittings were mostly 1.6 to 3 times too large."}, "notes": ["The gradients are for atoms at rest. Vzz is the tensor's principal value of largest size. A coupling is the size of eQVzz/h, for the isotope's tabulated quadrupole moment Q (Stone, IAEA, INDC(NDS)-0833, 2021). A site's number counts its element's sites in the structure's order.", "The gradients are those of the magnetic state, whose order, uneven filling of the orbitals or slight distortion can give a site a gradient or an asymmetry that the structure's symmetry forbids. Where it makes a site's atoms differ, the largest is given. An NQR line leaves out the hyperfine field of that order, which would split it.", "The remaining notes are on the crystal's structure and ground state.", "r²SCAN puts the magnetic metals Cr, Fe and Co too low in energy beside many of their compounds, so one that has been made can seem unstable, most of all where that element is among its competing phases.", "r²SCAN can give a metal moments that are too large, or that the real one lacks, and can choose the wrong order."], "caution": "Some of these results are doubtful; see the notes after them.", "values": {"sites": {"Sr": {"Vzz_1e21_V_per_m2": 0.91, "asymmetry": 0.0, "isotope": "87Sr", "quadrupole_coupling_size_MHz": 6.7, "highest_NQR_line_MHz": 1.12}, "Fe": {"Vzz_1e21_V_per_m2": -2.65, "asymmetry": 0.0}, "Ge1": {"Vzz_1e21_V_per_m2": -7.64, "asymmetry": 0.0, "Vzz_axis": "along c (towards a neighbouring Fe)", "isotope": "73Ge", "quadrupole_coupling_size_MHz": 36.2, "highest_NQR_line_MHz": 6.03}, "Ge2": {"Vzz_1e21_V_per_m2": 16.0, "asymmetry": 0.08, "Vzz_axis": "at right angles to c", "isotope": "73Ge", "quadrupole_coupling_size_MHz": 76.1, "highest_NQR_line_MHz": 12.7}}}, "structure": {"cell": {"a": 4.454, "c": 10.042}, "sites": [["Sr", "2a", 0, 0, 0], ["Fe", "2a", 0, 0, 0.3461], ["Ge", "2a", 0, 0, 0.5846], ["Ge", "4b", 0, 0.5, 0.2454]], "relaxed_in": "r²SCAN", "starting_structure": "a calculated one from the Alexandria database"}, "ground_state": {"method": "r²SCAN", "program": "dft", "energy_above_hull_meV_per_atom": 142, "magnetic_order": "antiferromagnetic"}, "notes_on_the_results": {"notes": ["By Löwdin's projections, Ge1's p orbital along the axis of Vzz holds 0.97 electrons, and the two across it 0.88 each on average; Ge2's p orbital along the axis of Vzz holds 0.74 electrons, and the two across it 1.03 each on average. These counts move charge from anions to cations, so they compare only between sites with like neighbours, and to about 0.03 electron. In our tests such counts followed large changes of a gradient, but not always those of about 10%.", "At Sr and Fe, a coarser mesh of k-points may change the gradient by up to a quarter, or by 0.04 × 10²¹ V/m² where it is small.", "The remaining notes are on the crystal's structure and ground state.", "Against the structure on which the magnetic orders were first compared, the lowest one's relaxation shifts atoms by up to 0.07 Å."]}, "run_times": {"this_property": ["r²SCAN single point with electric field gradients, 2 runs (10 atoms, spin-polarised): 71 s (968 k-points) and 1.7 min (1,960 k-points) on 16 vCPUs (AMD EPYC).", "r²SCAN single point (10 atoms, 512 k-points, spin-polarised): 61 s on 16 vCPUs (AMD EPYC).", "Together these used 63 vCPU-minutes."]}}